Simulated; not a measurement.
{"formula": "Sr3GaN3", "space_group": "P6_3/m", "property": "point defect", "of": {"defect": "La on Sr's site"}, "method": {"name": "r²SCAN supercell at one k-point, searched from several starting structures in PBEsol, corrected for its size, and set against HSE06's band edges", "program": "VASP 6.6.1, with our DFT code for the band edges and the permittivity, and pydefect 0.10.1 for the correction"}, "notes": ["Charges from +1 to −1 were calculated, in a supercell of 84 atoms whose images lie 10.8 Å apart. There, at one mean-value k-point, away from Γ, VASP relaxed ten defect structures with PBEsol, and then, with r²SCAN, the best at each charge that the defect held. A relaxation stops, often at its first step in the second functional, once it is predicted to gain under 4 meV more in the first or 8 meV in the second, and that gain is counted. One that runs out of steps may have up to 50 meV left. The size correction (after Kumagai and Oba) uses a static permittivity of 13.7 to 14.3 by axis.", "Only the nearest neighbours are listed, so longer bonds may be left out."], "caution": "Some of these results are doubtful; see the notes after them.", "values": {"host_band_gap_eV": 1.42, "stable_charges": [1, 0], "transition_levels": [{"charges": "+1/0", "above_valence_band_eV": 1.41, "below_conduction_band_eV": 0.02, "kind": "shallow donor"}], "formation_energy_with_fermi_level_at_valence_band_top_eV": {"+1": -1.4, "0": 0.0}, "formation_energy_with_fermi_level_in_mid_gap_eV": -0.69, "growth_for_these_energies": {"favours_the_defect": "most", "chemical_potentials_from_elements_at_0_K_eV": {"La": -2.03, "Sr": -0.66}, "in_equilibrium_with": ["N₂ gas at 1000 K and 1 bar", "solid SrGa₂ from the Materials Project", "solid LaN from our own calculations"]}}, "structure": {"cell": {"a": 7.57, "c": 5.408}, "sites": [["Sr", "6h", 0.358, 0.0719, 0.25], ["Ga", "2c", "1/3", "2/3", 0.25], ["N", "6h", 0.0956, 0.693, 0.25]], "relaxed_in": "r²SCAN", "starting_structure": "a measured one from the Crystallography Open Database"}, "ground_state": {"method": "r²SCAN", "program": "our DFT code", "energy_above_hull_meV_per_atom": 0, "magnetic_order": "none"}, "notes_on_the_results": {"notes": ["Aligned by the mean electrostatic potential, HSE06's valence-band top lies 0.47 eV below r²SCAN's, and its conduction-band bottom 0.06 eV above r²SCAN's, whose gap is 0.89 eV with the supercell's settings. Unless it is said below, a deep level stays put while those edges move, so its depth changes by that edge's shift.", "The level (+1/0) is shallow: no deeper state of its electron was found by a search that began in PBEsol, and a hydrogen-like model with a calculated band mass of 0.24 free-electron masses binds it by roughly 0.017 eV.", "At a charge of +1, it has 5 N at 2.39 to 2.69 Å and 1 Ga at 2.94 Å, where Sr had 5 N at 2.55 to 2.72 Å and 1 Ga at 2.98 Å.", "Where La has a partly filled d or f shell, its levels are less sure, since r²SCAN misplaces such a shell. At a charge of −1 the extra electrons spread widely from each of the search's usual starting structures that settled in PBEsol, whose conduction band lies too low. So four distorted starting structures were relaxed again at a k-point where that band lies 0.67 eV higher. None gave a settled structure with those electrons localised in the gap. A DX centre isn't ruled out.", "N₂ is taken as no richer than at 1000 K and 1 bar, and all else is at 0 K. With the Fermi level less than 1.40 eV above the valence-band top its energy is below zero, so it would form until it had pushed the Fermi level back.", "The remaining notes are on the crystal's structure and ground state.", "At its size, the gap in r²SCAN is typically 20 to 40% too narrow, by our tests, and can be under half the real one."], "on_the_method": {"known_error": "Twenty donors' levels were 0.15 eV from measured ones on average, but the seven deeper than 0.1 eV were 0.4 off and the worst 1.4; formation energies were 0.5 eV off for Schottky and Frenkel pairs, nearly all in halides, and a like calculation of neutral oxygen vacancies was 0.8 eV off."}}, "run_times": {"this_property": ["Our DFT code, r²SCAN single point (14 atoms, 45 k-points): 5 s on 4 vCPUs (Intel Xeon 6975P-C).", "Our DFT code, HSE06 single point with band energies (14 atoms, 80 k-points, bands at 1 k-point): 49 s on 16 vCPUs (AMD EPYC).", "Our DFT code, r²SCAN single point with band energies (14 atoms, 96 k-points, bands at 4 k-points): 10 s on 4 vCPUs (AMD EPYC).", "Our DFT code, r²SCAN DFPT Γ-point phonons, permittivity and Born charges with their ground state (14 atoms, 96 k-points, further k-points of its own for the field's response): 2.0 min on 4 vCPUs (AMD EPYC 9R45).", "pydefect, finite-size charge corrections, 13 runs: 2 to 3 s each on 4 vCPUs (AMD EPYC), summing to 34 s.", "Its runs, timed or not, include those on the perfect crystal, and any on an element, but not those behind its hull of competing phases."]}}